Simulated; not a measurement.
{"formula": "Ba2MgMo4(P2O7)4", "space_group": "P1", "property": "magnetic ground state among collinear orders", "method": {"name": "r²SCAN+U (U = 2.7 eV on Mo)", "program": "dft", "known_error": "On oxides and halides with a U in our tests, it told rightly whether a magnet has a net moment or is an antiferromagnet in 158 of 184, missed measured ordered moments by 0.3 μB on average, and gave an order to 10 of 11 that really have none. Its competing phases and elements may have used any of our builds. Put on one zero, their energies agreed within 0.13 meV per atom in nine of ten, but about one magnetic run in fifty ended in another state."}, "notes": ["The moments are spins alone, and a site's is that within a sphere whose radius is about 0.4 of its atom's shortest bond. That holds only a third to three quarters of a 4d or 5d ion's spin.", "A label such as Mo1 counts that element's sites, in the structure's order.", "The gap in r²SCAN+U may be too narrow, but a U on Mo or W can also open a gap in a crystal that is really a metal."], "caution": "Some of these results are doubtful; see the notes after them.", "values": {"magnetic_order": "ferrimagnetic", "kind_of_order_is_decided_in_this_method": false, "net_moment_μB_per_formula_unit": 6.0, "magnetisation_T": 0.12, "site_moments_μB": {"Mo1": 2.3, "Mo2": -2.34, "Mo3": 1.7, "Mo4": 1.74}, "list_of_orders": [{"order": "spins opposed in all of the Mo1–Mo2 pairs at 4.85 Å, none of the Mo3–Mo4 pairs at 5.05 Å, all of the Mo1–Mo2 pairs at 5.18 Å, none of the Mo2–Mo4 pairs at 5.33 Å and none of the Mo2–Mo3 pairs at 5.35 Å", "energy_meV_per_magnetic_atom": -0.9}, {"order": "spins opposed in all of the Mo1–Mo2 pairs at 4.85 Å, none of the Mo3–Mo4 pairs at 5.05 Å, all of the Mo1–Mo2 pairs at 5.18 Å, none of the Mo2–Mo4 pairs at 5.33 Å and all of the Mo2–Mo3 pairs at 5.35 Å", "energy_meV_per_magnetic_atom": -0.9}, {"order": "spins opposed in all of the Mo1–Mo2 pairs at 4.85 Å, all of the Mo3–Mo4 pairs at 5.05 Å, none of the Mo1–Mo2 pairs at 5.18 Å, all of the Mo2–Mo4 pairs at 5.33 Å and all of the Mo2–Mo3 pairs at 5.35 Å", "energy_meV_per_magnetic_atom": -0.8}, {"order": "the ground state's order (spins opposed in all of the Mo1–Mo2 pairs at 4.85 Å, none of the Mo3–Mo4 pairs at 5.05 Å, all of the Mo1–Mo2 pairs at 5.18 Å, all of the Mo2–Mo4 pairs at 5.33 Å and all of the Mo2–Mo3 pairs at 5.35 Å)", "energy_meV_per_magnetic_atom": -0.8}, {"order": "parallel spins", "energy_meV_per_magnetic_atom": 0}]}, "structure": {"cell": {"a": 7.927, "b": 7.99, "c": 10.028, "alpha": 75.96, "beta": 77.59, "gamma": 83.71}, "sites": [["Ba", "1a", 0.0048, -0.01, 0.0119], ["Ba", "1a", 0.4876, 0.4973, 0.5512], ["Mg", "1a", 0.1028, 0.9001, 0.4397], ["Mo", "1a", 0.0041, 0.4783, 0.512], ["Mo", "1a", 0.0073, 0.4811, 0.0274], ["Mo", "1a", 0.4702, 0.0354, 0.2662], ["Mo", "1a", 0.5506, 0.9215, 0.782], ["P", "1a", 0.1967, 0.7777, 0.7352], ["P", "1a", 0.2742, 0.1257, 0.5874], ["P", "1a", 0.2959, 0.6851, 0.2322], ["P", "1a", 0.3635, 0.2203, 0.9583], ["P", "1a", 0.6548, 0.7469, 0.0897], ["P", "1a", 0.7274, 0.2706, 0.8088], ["P", "1a", 0.7572, 0.8614, 0.4764], ["P", "1a", 0.7956, 0.2375, 0.3173], ["O", "1a", 0.0624, 0.718, 0.8638], ["O", "1a", 0.1606, 0.9886, 0.7087], ["O", "1a", 0.173, 0.7327, 0.6015], ["O", "1a", 0.1904, 0.2986, 0.6059], ["O", "1a", 0.1994, 0.3187, 0.9212], ["O", "1a", 0.2159, 0.6947, 0.1102], ["O", "1a", 0.2424, 0.5487, 0.3656], ["O", "1a", 0.2597, 0.0824, 0.4483], ["O", "1a", 0.273, 0.8664, 0.2727], ["O", "1a", 0.3705, 0.04, 0.9281], ["O", "1a", 0.3764, 0.2145, 0.1078], ["O", "1a", 0.3839, 0.7403, 0.7513], ["O", "1a", 0.4589, 0.109, 0.6106], ["O", "1a", 0.5031, 0.6457, 0.2048], ["O", "1a", 0.519, 0.3234, 0.8503], ["O", "1a", 0.5973, 0.8548, 0.4184], ["O", "1a", 0.6293, 0.7405, 0.9468], ["O", "1a", 0.6222, 0.2166, 0.2854], ["O", "1a", 0.6435, 0.9321, 0.1132], ["O", "1a", 0.7294, 0.8152, 0.6334], ["O", "1a", 0.7373, 0.0861, 0.7871], ["O", "1a", 0.772, 0.4047, 0.6713], ["O", "1a", 0.7843, 0.3731, 0.3989], ["O", "1a", 0.8231, 0.6584, 0.1243], ["O", "1a", 0.8198, 0.2792, 0.9214], ["O", "1a", 0.8442, 0.0476, 0.4238], ["O", "1a", 0.914, 0.7512, 0.4178], ["O", "1a", 0.9457, 0.2418, 0.1935]], "relaxed_in": "r²SCAN+U (U = 2.7 eV on Mo)", "starting_structure": "a calculated one from the Materials Project"}, "ground_state": {"method": "r²SCAN+U", "program": "dft", "energy_above_hull_meV_per_atom": 88}, "notes_on_the_results": {"notes": ["By their coarse meshes of k-points, the list's energies can be several meV off.", "The lowest orders that were compared lie within 1 meV per magnetic atom of each other, so in this method the crystal would order only below about 10 K, if at all, unless other pairs of spins couple more strongly.", "The lowest calculated mixture of competing phases rests on the fitted energy of Mo, with which that metal's compounds are usually off by 0.1 eV for each of its atoms, and seldom by over 0.3. Alloys and other metal-rich compounds of Mo are left out in r²SCAN+U, and one of them might lower the mixture.", "The magnetic order is undecided, since the lowest states are too close to rank with confidence. One of them has opposed spins and no net moment, and the values are for another. Spins are opposed in all of the Mo1–Mo2 pairs at 4.85 Å and in none of the Mo3–Mo4 pairs at 5.05 Å.", "No state is clearly lower than this one, of those found from 33 collinear starts. The list's distances and energies, per Mo, are from rougher runs with fewer k-points, on the structure relaxed from parallel spins. With the full k-points, and relaxed only where that promised a gain, this state lies 0.8 meV per Mo below parallel spins. Relaxing this order promised next to no gain, so its structure is the one to which the parallel start relaxed. In the rougher runs, an opposed order at −0.8 meV per Mo has a gap in r²SCAN+U that is 0.09 eV wider than parallel spins'. The list leaves out further states, from −0.8 up.", "The electrons with a U may settle in several states, and this is the lowest that a search found in this cell."]}}